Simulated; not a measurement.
{"property": "core-level binding energies and their shifts (XPS)", "surface": "bare Si₀.₅Ge₀.₅(100), with buckled dimers (p(2×2))", "species": "HCl (hydrogen chloride), after a reaction on the surface. It is split into Cl (bonded to the surface's Si) and H (bonded to the surface's Ge). Within the adsorbate 1 Cl–H bond opened.", "structure_from": "r²SCAN+rVV10 in our DFT code relaxed it, after a search with a learned potential. That search was for the whole adsorbate and met this product on the way, so other products may lie lower, and the barrier to it wasn't calculated. In that functional it lies at -2.45 eV from the clean slab and the free adsorbate.", "series": ["Core levels of the products of the adsorption of the hydrides of Si, P, S and Cl on bare Si₀.₅Ge₀.₅(100), with buckled dimers (p(2×2)), changing the element", "Core levels of the products of the adsorption of the hydrogen halides on bare Si₀.₅Ge₀.₅(100), with buckled dimers (p(2×2)), changing the halogen", "Core levels of the products of the adsorption of chlorinating gases on bare Si₀.₅Ge₀.₅(100), with buckled dimers (p(2×2)), changing the gas", "Core levels of the products of the adsorption of HCl on the bare (100) faces of group IV, changing the crystal", "Core levels of the products of the adsorption of HCl on Si₀.₅Ge₀.₅(100), changing how the surface is ended"], "slab": "The slab was cut from the bulk crystal, with 7 atomic layers and an H-capped back. The lowest 2 layers and their H are held. Here its cell has 28 Si, 28 Ge, 17 H and Cl in all, on 1.22 nm², which makes 0.82 of the added species per nm². The alloy is one random arrangement, with each layer half Ge and every dimer Si–Ge, whereas Ge gathers at a real face.", "definition": "A binding energy is the energy that takes one electron out of that atom's core shell, with the other electrons relaxed and the nuclei held, as in the main line of an X-ray photoelectron spectrum (XPS). It counts from the clean face's vacuum level, with the substrate's own lines held where they are on the clean face, as spectra are aligned in practice. A measured spectrum counts from the sample's Fermi level, and so lies several eV lower, so it's the distances between the lines here, the substrate's included, that compare with one. A shift is this line less the other, so that a positive one is a higher binding energy. Its initial-state part is the change in the depth of the shell's Kohn–Sham level without a hole, and its final-state part is the rest, which is negative where the hole is better screened. Satellites, multiplets and vibrations are left out.", "method": "Plane-wave PAW DFT in VASP 6.6.1, in r²SCAN, HSE06 and PBEsol, all on that one structure, with a cutoff of 450 eV, real-space projectors, Gaussian smearing of 0.05 eV, a shifted 2×2 mesh, and the Coulomb kernel cut off across the vacuum. The PAW files are Si_GW, Ge_d, H and Cl_GW. Each energy is the difference of two self-consistent total energies, with and without the hole (ΔSCF). The hole is spherical and has no spin, and the rest of the core is frozen. The runs have no spin. The electron leaves the slab. Our own classical correction turns the thin slab, with a hole in every cell, into a thick solid with one hole. It treats the hole as a charge in a layered dielectric (after Komsa and Pasquarello, Phys. Rev. Lett. 110, 095505, 2013), whose permittivity is the slab's own answer to a field in r²SCAN. With a hole the bands' fillings are held, with few or no empty bands, so VASP's warnings of too few bands and of their order are expected. The energy is minimised until a step gains under 3 meV, or for at most 16 steps (twice, if those still gain over 30), in PBEsol from the ground state's orbitals, and then in each other functional from the last one's. That aims at the state which grows out of the ground state, though where the hole pulls an empty level down, electrons can drift into it. Ge's 3d shell is in the valence, so a hole in its 3p shell stands in for one in 3d. HSE06 took one point of that mesh, plus r²SCAN's change from there to the whole mesh. Charges are Bader's, from critic2, and count the hole's own. They're only a rough guide to a shift, since a hole makes its atom's basin swell, and the border between two atoms of one element moves easily. So a species' gain of Bader electrons overstates what the hole draws from the slab, most of all where its atom is bonded to the surface. A bond here is a distance within about 0.4 Å of the sum of two covalent radii.", "scale": "The calculation gives only differences, so each functional is made to match one measured line of each element, which no shift depends on: Cl 2p3/2 at 207.39 eV in HCl gas (as given by Beach, 1985); Si 2p3/2 at 107.1 eV in SiH4 gas (our estimate from the 107.3 eV that Ozaki et al., 2016 give for Si 2p, which we take for the doublet's centre); Ge 3d5/2 at 36.85 eV in GeH4 gas (our estimate from the unresolved doublet's 36.9 eV in Perry and Jolly, 1973, on a later calibration).", "known_errors": "Our lab check was on bare and ended faces of Si, Ge, diamond and SiC, small organic molecules on Si and Ge, and bare III–V faces. r²SCAN missed 31 measured shifts between two lines of one element in one sample by 0.12 eV on average, or 25% of their mean size (HSE06 by 0.12 eV and PBEsol by 0.14 eV), and by 0.6 at most, and had the right sign in 24 of the 25 of 0.2 eV or more. It missed 6 distances between lines of unlike elements by 0.17 eV on average, or 0.06% (HSE06 by 0.16 eV and PBEsol by 0.24 eV), and by 0.3 at most. In a change of those from one species or surface to another it missed by 0.23 eV, or 25% of the changes' mean size. That met our own marks. On the molecules by which we chose the PAW files, r²SCAN's shifts differed on average from those of all-electron PySCF, whose whole core relaxes, by 0.09 eV for Cl (3%; 7 molecules; 0.03 eV in the final-state part alone), 0.18 eV for Si (7%; 6 molecules; 0.11 eV in the final-state part alone) and 0.04 eV for Ge (1%; 5 molecules; 0.10 eV in the final-state part alone). In tests on a few insulators and semiconductors, a line moved by 0.03 eV on average and 0.16 at most with the holes twice as far apart, at the same coverage (21 holes, in PBEsol); by 0.03 eV on average and 0.10 at most with a thicker slab (9 holes, in PBEsol); by 0.01 eV on average and 0.08 at most with a finer k-mesh (15 holes, in PBEsol); by 0.03 eV on average and 0.13 at most with a cutoff of 600 eV and exact projectors (9 holes, in r²SCAN). Between our thin slabs of one compound, the distance of the substrate's own lines from each other varies by up to about 0.4 eV (0.7 in SrTiO₃). No shift of a surface species from a free molecule was checked against measurements, and such a one also has the error of the face's vacuum level. The lines are for this coverage, and include the field of the species in the other cells. In three PBEsol tests outside metals, a quarter of the coverage moved a line by 0.14 to 0.37 eV, or 14 to 27% of the species' change to the vacuum level. A line also depends on its structure: bonds 0.02 Å shorter moved one molecule's Hf 4f by 0.22 eV.", "substrate": {"about": "Its own lines are of a hole on one atom near the clean slab's middle, which is only 4 Å under its outermost atoms, moved by their initial-state shifts to the mean of that element's atoms there.", "binding_energy_eV": {"Si 2p3/2": {"r²SCAN": 104.21, "HSE06": 104.23, "PBEsol": 104.29}, "Ge 3d5/2": {"r²SCAN": 33.92, "HSE06": 33.94, "PBEsol": 33.93}}, "standard_deviation_of_those_atoms'_levels_in_r²SCAN_eV": {"Si": 0.13, "Ge": 0.08}, "electronic_permittivity_in_the_slab's_middle_in_r²SCAN": 13.7, "change_of_the_vacuum_level_from_the_clean_face's_in_r²SCAN_eV": 0.09}, "lines": [{"line": "Cl 2p3/2", "atom": "Cl1", "which_is": "Cl, bonded to Si of the surface", "atoms_like_it_with_itself": 1, "bond_lengths_ang": {"surface Si": [2.08]}, "height_over_the_clean_face's_outermost_heavy_atom_ang": 1.5, "binding_energy_eV": {"r²SCAN": 203.89, "HSE06": 203.81, "PBEsol": 203.83}, "shifts": [{"from": "free HCl's Cl bonded to H", "eV": {"r²SCAN": -3.5, "HSE06": -3.58, "PBEsol": -3.56}, "initial-state_part_in_r²SCAN_eV": -0.22, "final-state_part_in_r²SCAN_eV": -3.28}], "in_r²SCAN": {"bader_charge_without_and_with_the_hole_e": [-0.76, -0.03], "species'_gain_of_bader_electrons_with_the_hole": 0.26, "correction_for_the_hole's_images_already_included_eV": 2.5}}, {"line": "Si 2p3/2", "atom": "Si2", "which_is": "surface Si bonded to 3 Ge, and to Cl of the species", "atoms_like_it_with_itself": 1, "bond_lengths_ang": {"Ge": [2.39, 2.4, 2.45], "species Cl": [2.08]}, "height_over_the_clean_face's_outermost_heavy_atom_ang": -0.5, "binding_energy_eV": {"r²SCAN": 104.99, "HSE06": 105.02, "PBEsol": 105.01}, "shifts": [{"from": "the substrate's own line", "eV": {"r²SCAN": 0.78, "HSE06": 0.79, "PBEsol": 0.72}, "initial-state_part_in_r²SCAN_eV": 0.6, "final-state_part_in_r²SCAN_eV": 0.18}], "in_r²SCAN": {"bader_charge_without_and_with_the_hole_e": [0.93, 0.12], "correction_for_the_hole's_images_already_included_eV": 2.24}}, {"line": "Ge 3d5/2", "atom": "Ge3", "which_is": "surface Ge bonded to H and 3 Si", "atoms_like_it_with_itself": 1, "bond_lengths_ang": {"H": [1.53], "Si": [2.41, 2.42, 2.45]}, "height_over_the_clean_face's_outermost_heavy_atom_ang": -0.4, "binding_energy_eV": {"r²SCAN": 34.18, "HSE06": 34.22, "PBEsol": 34.16}, "shifts": [{"from": "the substrate's own line", "eV": {"r²SCAN": 0.26, "HSE06": 0.28, "PBEsol": 0.23}, "initial-state_part_in_r²SCAN_eV": 0.05, "final-state_part_in_r²SCAN_eV": 0.21}], "in_r²SCAN": {"bader_charge_without_and_with_the_hole_e": [0.08, -0.54], "correction_for_the_hole's_images_already_included_eV": 2.24}}], "agreement_of_the_functionals": {"shifts_whose_sign_they_agree_on": 3, "shifts_whose_sign_they_disagree_on": 0, "their_mean_span": "0.06 eV, or 4% of the shifts' mean size"}, "clean_face's_top_atoms'_binding_energies_in_r²SCAN_eV": ["Ge bonded to Si and 2 Ge, 0.0 Å deep: 33.40", "Si bonded to 3 Ge, 0.9 Å deep: 104.36", "Ge bonded to 2 Si and Ge, 0.0 Å deep: 33.38", "Ge bonded to 3 Si, 0.1 Å deep: 33.32", "Si bonded to Si and 2 Ge, 0.9 Å deep: 104.31", "Si bonded to 2 Si and Ge, 0.9 Å deep: 104.28", "Ge bonded to Si and 3 Ge, 1.5 Å deep: 33.81", "Si bonded to Si and 3 Ge, 1.6 Å deep: 104.17"], "structure": {"about": "In Å, with z along the outward normal. The atoms with lines are numbered, and the rest of the species and the slab's nearest atoms follow.", "cell_ang": [[11.067, 0.0, 0.0], [0.0, 11.067, 0.0], [0.0, 0.0, 22.0]], "atoms": ["Cl1 0.00 0.00 0.00", "Si2 -0.46 0.54 -1.95", "Ge3 -2.23 2.23 -1.91", "H -2.65 2.61 -0.48", "Ge 1.38 1.59 -3.06", "Ge -1.46 -1.29 -3.15", "Si -1.32 4.10 -3.11", "Si -4.07 1.35 -3.21", "Si -2.73 0.05 -4.68", "Ge 0.04 2.83 -4.67"]}, "run_times": ["the ground state of a slab in VASP, in PBEsol and then r²SCAN, with its answer to a field (74 atoms): 987 s on 16 vCPUs (AMD EPYC).", "the ground state of a slab in VASP, in PBEsol and then r²SCAN and then HSE06 (74 atoms): 1,392 s on 16 vCPUs (AMD EPYC).", "a core hole of a slab in VASP, in PBEsol and then r²SCAN, 3 runs (74 atoms): 380 to 439 s each on 16 vCPUs (AMD EPYC).", "a core hole of a slab in VASP, in PBEsol and then r²SCAN and then HSE06, 3 runs (74 atoms): 626 to 1,192 s each on 16 vCPUs (AMD EPYC, Intel Xeon)."]}